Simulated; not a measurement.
{"formula": "AgZnPO4", "space_group": "P2_1/c", "property": "point defect", "of": {"defect": "interstitial H"}, "method": {"name": "DD-RSH-CAM supercell at one k-point, with the atoms held where r²SCAN left them after a search in PBEsol, and corrected for its size", "program": "VASP 6.6.1, with our DFT code for the band gap and the permittivities, and pydefect 0.10.1 for the correction", "known_error": "Hydrogen's levels were 0.13 eV from measured ones on average in eight semiconductors, though in wide gaps it came out deep where a shallow state is also seen."}, "notes": ["Charges from +1 to −1 were calculated, in a supercell of 112 atoms whose images lie 12.5 Å apart. There, at one mean-value k-point, away from Γ, VASP relaxed twelve defect structures with PBEsol, and then, with r²SCAN, the best at each charge that the defect held. A relaxation stops, often at its first step in the second functional, once it is predicted to gain under 4 meV more in the first or 8 meV in the second, and that gain is counted. One that runs out of steps may have up to 50 meV left. The size correction (after Kumagai and Oba) uses a static permittivity of 5.9 to 7.4 by axis.", "Only its likeliest places were calculated, so a lower one may have been missed. Only the nearest neighbours are listed, so longer bonds may be left out.", "In our tests on nine oxides of Zn, Cd or main-group metals, DD-RSH-CAM's gap was always wider than the measured one, by 0.7 eV on average. So this gap may be too wide, and levels may lie nearer one edge or both than is given.", "The remaining notes are on the crystal's structure and ground state.", "r²SCAN puts Cu's and Ag's filled d levels too high, so such a compound's gap is typically 0.8 to 1.5 eV too narrow, and can close."], "values": {"host_band_gap_eV": 6.01, "stable_charges": [1, -1], "transition_levels": [{"charges": "+1/-1", "above_valence_band_eV": 4.63, "below_conduction_band_eV": 1.38}]}, "structure": {"cell": {"a": 5.119, "b": 10.447, "c": 8.871, "beta": 124.08}, "sites": [["Ag", "4e", 0.1705, 0.1058, 0.4843], ["Zn", "4e", 0.3429, 0.6579, 0.5262], ["P", "4e", 0.3853, 0.1059, 0.2066], ["O", "4e", 0.0709, 0.1221, 0.1905], ["O", "4e", 0.3509, 0.671, 0.1155], ["O", "4e", 0.351, 0.1645, 0.0377], ["O", "4e", 0.4771, 0.5371, 0.7237]], "relaxed_in": "r²SCAN", "starting_structure": "a measured one from the Crystallography Open Database"}, "ground_state": {"method": "r²SCAN", "program": "our DFT code", "energy_above_hull_meV_per_atom": 0, "magnetic_order": "none"}, "notes_on_the_results": {"notes": ["VASP then ran DD-RSH-CAM on three of the defect's structures and on the perfect cell, with the atoms held. Those are the states that were stable in r²SCAN or might become so, and the hybrid hasn't tested any other charge. The valence-band top is the perfect cell's highest level, moved by r²SCAN's step from its k-point to the true top, and the gap of 6.0 eV is DD-RSH-CAM's by our DFT code. DD-RSH-CAM's share of exact exchange falls from 100% at short range to 34% at long range, which is the inverse of the crystal's electronic permittivity, and is half way between at 0.3 Å.", "As the Fermi level rises through the gap, the defect's charge goes from +1 to −1. (+1/−1) lies 4.63 eV above the valence-band top and 1.38 eV below the conduction-band bottom. It takes more than one electron at once (negative U), and there the charge 0 lies 0.68 eV higher.", "Counting from the valence-band top, the study from r²SCAN's energies, in HSE06's gap of 3.6 eV, has (+1/−1) at 2.68 eV. That puts (+1/−1) 0.91 eV below HSE06's conduction-band bottom.", "At a charge of +1, it has 1 O at 1.03 Å. At a charge of −1, it has 2 Ag at 1.76 Å.", "The remaining notes are on the crystal's structure and ground state.", "An estimate puts this formula's other structure higher. It rests on a stored DFT result in our DFT code's r²SCAN+rVV10, shifted by a fit to the scale of our DFT code's r²SCAN. Only the shift depends on a structure that a learned potential relaxed."]}, "run_times": {"this_property": ["Our DFT code, r²SCAN DFPT permittivity and Born charges with their ground state (28 atoms, 54 k-points, further k-points of its own for the field's response): 83 s on 16 vCPUs (AMD EPYC).", "Our DFT code, RPA@r²SCAN dielectric matrix at one q-point with its ground state (28 atoms, 2 k-points, 1,639 empty bands, 150 eV screening cutoff): 68 s on 16 vCPUs (Intel Xeon).", "Our DFT code, DD-RSH-CAM single point (28 atoms, 45 k-points): 5.5 min on 16 vCPUs (Intel Xeon).", "Our DFT code, DD-RSH-CAM's screened stand-in single point with band energies (28 atoms, 45 k-points, bands at 3 k-points): 6.3 min on 16 vCPUs (Intel Xeon).", "Our DFT code, r²SCAN single point (28 atoms, 36 k-points): 16 s on 4 vCPUs (Intel Xeon Platinum 8488C).", "Our DFT code, HSE06 single point with band energies (28 atoms, 45 k-points, bands at 3 k-points): 7.2 min on 16 vCPUs (Intel Xeon).", "Our DFT code, r²SCAN single point with band energies (28 atoms, 72 k-points, bands at 4 k-points): 6 s on 16 vCPUs (AMD EPYC).", "Our DFT code, r²SCAN DFPT Γ-point phonons, permittivity and Born charges with their ground state (28 atoms, 54 k-points, further k-points of its own for the field's response): 3.5 min on 16 vCPUs (AMD EPYC).", "pydefect, finite-size charge corrections, 14 runs: 2 to 4 s each on 4 vCPUs (Intel Xeon), summing to 37 s.", "Its runs, timed or not, include those on the perfect crystal, and the semilocal search for the defect's structures."]}}